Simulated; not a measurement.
{"formula": "LiHF2", "space_group": "R-3m", "property": "orbital make-up of the electronic states", "method": {"name": "r²SCAN, with Löwdin's projections of the states", "program": "our DFT code", "known_error": "In our tests on 61 crystals, our DFT code and VASP agreed within 0.05 eV on a centre and 1 point on a share nine times in ten, but another choice of orbitals often changes a share by 10 to 60% of itself, and typically moves a centre by 0.1 eV, or by 0.3 for an early metal's d and 0.7 for a metal's p."}, "notes": ["Our DFT code projects the states on free atoms' orbitals, made orthogonal by Löwdin's method, and our own script averages over energy, so counts and shares are approximate.", "A shell's centre is the mean energy of the middle 80% of its filled states, over all its element's atoms, and its marks are the means around their 10% and 90% points. Its count includes its share of the bonds, so a formally empty shell has one too.", "What a shell has below the lowest energy that is counted, as in the 2s bands of N, O and F, is left out, so its count can be short.", "Energies are from the valence-band top, and states are counted down to −12 eV. A shell may have gaps between its marks, so its centre is a mean and needn't be a level. Weight in a distant band can pull a mark far out, and the centre too.", "The shares of the highest filled and the lowest empty state are means over any states that are degenerate with them. Those within 0.3 eV can differ, since a flatter band nearby can outweigh that state.", "The remaining notes are on the crystal's structure and ground state.", "The gap of a halide in r²SCAN is typically 25 to 35% too narrow, by our tests."], "caution": "Some of these results are doubtful; see the notes after them.", "structure": {"cell": {"a": 2.959, "c": 13.106}, "sites": [["Li", "3a", 0, 0, 0], ["H", "3b", 0, 0, 0.5], ["F", "6c", 0, 0, 0.4134]], "relaxed_in": "r²SCAN", "starting_structure": "a calculated one from the Materials Project"}, "values": {"filled_shells": {"H 1s": {"electrons_per_atom": 0.3, "centre_eV": -5.1, "lower_mark_eV": -5.5, "upper_mark_eV": -4.7}, "F 2p": {"electrons_per_atom": 5.7, "centre_eV": -1.3, "lower_mark_eV": -4.4, "upper_mark_eV": -0.3}}, "shares_within_0.3_eV_of_the_valence_band_top_percent": {"F 2p": 100}, "shares_within_0.3_eV_of_the_conduction_band_bottom_percent": {"H 1s": 13, "F 2p": 3, "the rest": 84}, "shares_of_the_highest_filled_state_percent": {"F 2p": 100}, "shares_of_the_lowest_empty_state_percent": {"H 1s": 12, "F 2p": 1, "the rest": 86}}, "ground_state": {"method": "r²SCAN", "program": "our DFT code", "energy_above_hull_meV_per_atom": 0, "magnetic_order": "none"}, "notes_on_the_results": {"notes": ["The rest of the states lies in shells that aren't named, such as most elements' outer s, or in no orbital, as between the atoms. At the conduction-band bottom it is so large that the named shells are a poor description. Most metals' empty p shells aren't projected on, so their neighbours' counts and shares take in part of that weight."]}, "run_times": {"this_property": ["Our DFT code, r²SCAN single point with density of states (4 atoms, 10×10×10 k-mesh, 22×22×22 k-mesh for the density of states): 6 s on 4 vCPUs (AMD EPYC)."]}}